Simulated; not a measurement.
{"stack_from_the_bottom_up": "C54 TiSi2(001) | WSi2(110)", "subject": "The electrical resistance and the adhesion of a clean, sharp join of two conductors, as at the floor of a via in a chip's wiring.", "series": ["Sharp joins with C54 TiSi2(001) (what changes is the other conductor, and with it the match of the lattices)", "Sharp joins with WSi2(110) (what changes is the other conductor, and with it the match of the lattices)"], "method": {"structure": "Plane-wave PAW r²SCAN in our DFT code, at 0 K, with a smooth cutoff centred on 450 eV and no spin–orbit coupling. The slab has 30 atoms and 19 Å², with vacuum beyond it and a dipole correction. Its crystals share one plane lattice, at which each bulk was relaxed along the normal. Each lead's outer planes keep that bulk's spacing, and the upper ones move as one block. The rest was relaxed with 40 k-points in the plane and 0.2 eV of Gaussian smearing, without spin.", "search": "The learned potentials PET-MAD-XS and PET-MAD proposed forms, in 360 relaxations and short anneals. Those varied each crystal's translation and twin, and the number of each lead's atoms at its face (by whole formula units), which come from or go to its bulk. 2 of 2 independent searches ended within 0.01 J/m² of PET-MAD's lowest. r²SCAN relaxed 5 forms, and the lowest that kept both leads' crystals whole is given, whose start PET-MAD had put 0.05 J/m² over its own. The faces, their terminations and orientation, and the repeat were chosen, and not searched. The interfaces were kept sharp, so mixing and reaction weren't tried.", "resistance": "Landauer transmission at zero bias between two semi-infinite perfect crystals, from plane-wave PAW DFT in our DFT code, in r²SCAN, PBEsol, LAK (the meta-GGA of Lebeda, Aschebrock and Kümmel) and PBEsol+SOC (with spin–orbit coupling), all on one structure. The junction's potential comes from a slab of 60 atoms, with about 15 Å or more of each crystal, k-points that span 38 Å or more, a Gaussian smearing of 0.1 eV and no search for lower electronic states. Each crystal's potential comes from a bulk run of its own. The plane waves fade out smoothly around 360 eV in r²SCAN, 330 eV in PBEsol, 570 eV in LAK and 330 eV in PBEsol+SOC. The conductance per area, G, is averaged over the electrons' energies at 300 K, with the atoms at rest, and is summed over 2,195 inequivalent k-points in r²SCAN, which the program refined. With G₁ and G₂ the perfect crystals' ballistic conductances, the specific resistance is 1/G − (1/G₁ + 1/G₂)/2, a formula that takes the arriving electrons' directions to be randomised. 1 fΩ m² is 10⁻¹⁵ Ω m².", "adhesion": "The work of adhesion parts two materials. A bare lead is left with a perfect, pure face, for which any atoms come from or go to its bulk. Each half keeps the stack's plane lattice, and was shaken and relaxed by r²SCAN, with no search for reconstructions. The energies are single points with 84 k-points and 0.15 eV of smearing, extrapolated to none, each with a search for lower electronic states, which tries other magnetic orders in r²SCAN only. PBEsol and RPBE use r²SCAN's structures, scaled evenly to their own mean volume of the two leads."}, "checks_and_errors": {"resistance": "This method missed its lab check. On sharp joins of 27 pairs of elemental metals, the main method differed from the resistances measured in cold, mostly sputtered multilayers by a factor of 1.8 on average, with 16 too high, and several off by over threefold. A magnet counted by a quarter of the sum of its two spins' resistances. Without the 4 pairs that mix most in those samples the mean factor was 1.6. Where two pairs' measurements differ by over 75%, it ordered them rightly 83% of the time. Through a layer of h-BN it was many orders of magnitude under the one measurement, whose transferred sheet may not have been in clean contact. We found no usable measurement for a conducting liner, a residue or a compound's join. As a second code, SIESTA with TBtrans repeated 88 of our smaller junctions in PBEsol, on the same structures and by the same formula. Of those, 53 had a liner or residue, and 81 were drawn at random. It gave no result on 2 more. It hadn't finished 2 more. Our DFT code's whole resistance differed from SIESTA's by a median 1.9%, and by at most 17%.", "adhesion": "Works of adhesion missed our lab check, on 12 similar pairs, nearly all with Cu. Clean cells at 0 K differed from the measurements, most of which were made hot, by 99% of their size on average (10 too high).", "our_tests_of_these_stacks": "In 12 stacks, longer leads with refined k-points moved the resistance by under 4%, but by 9% through graphene. In eight, denser k-points moved the work by under 1%. Relaxing 4 Å more of each lead moved the work by up to 3%, and the resistance by up to 4% in six joins and by 5, 9 and 21% through three crystalline films. In 12 joins drawn at random, a search of twice the effort from another seed found a form over 0.01 J/m² lower once, by 0.02 J/m². Another orientation can change both values far more. ", "limits": "A real join is often rough, mixed or contaminated. A small repeat has no widely spaced misfit dislocations, and fixes the crystals' orientation and strain."}, "layers_in_r²SCAN": {"lower TiSi2": {"crystal": "C54", "axes_of_its_indices_A": [4.8, 8.2, 8.5], "surface_cells": 1, "principal_strains_in_the_plane_percent": [-2.5, -2.6], "strain_along_the_normal_percent": 0.6}, "upper WSi2": {"crystal": "C11b", "surface_cells": 1, "principal_strains_in_the_plane_percent": [2.7, 2.6], "strain_along_the_normal_percent": -0.9, "least_angle_between_its_closest_rows_and_those_of_the_crystal_below_deg": 0}, "atoms_added_to_the_lower_and_the_upper_lead's_perfect_face": [0, 0]}, "resistance": {"by_method": {"r²SCAN": {"specific_resistance_fOhm_m2": 8.8, "conductance_per_fOhm_m2": 0.07411, "perfect_crystal's_ballistic_conductance_per_fOhm_m2": {"lower TiSi2": 0.554, "upper WSi2": 0.132}, "percent_of_channels_reflected": {"lower TiSi2": 86.6, "upper WSi2": 43.9}, "percent_that_must_reflect_for_want_of_a_channel_at_the_same_wavevector_of_this_cell": {"lower TiSi2": 79.0, "upper WSi2": 12.0}, "program's_estimate_of_the_k_sum's_error_in_the_conductance_percent": 0.7}, "PBEsol": {"specific_resistance_fOhm_m2": 8.42, "conductance_per_fOhm_m2": 0.07846, "perfect_crystal's_ballistic_conductance_per_fOhm_m2": {"lower TiSi2": 0.556, "upper WSi2": 0.146}, "percent_of_channels_reflected": {"lower TiSi2": 85.9, "upper WSi2": 46.3}, "percent_that_must_reflect_for_want_of_a_channel_at_the_same_wavevector_of_this_cell": {"lower TiSi2": 78.0, "upper WSi2": 16.0}, "program's_estimate_of_the_k_sum's_error_in_the_conductance_percent": 0.7}, "LAK": {"specific_resistance_fOhm_m2": 9.0, "conductance_per_fOhm_m2": 0.0725, "perfect_crystal's_ballistic_conductance_per_fOhm_m2": {"lower TiSi2": 0.556, "upper WSi2": 0.128}, "percent_of_channels_reflected": {"lower TiSi2": 87.0, "upper WSi2": 43.5}, "percent_that_must_reflect_for_want_of_a_channel_at_the_same_wavevector_of_this_cell": {"lower TiSi2": 80.0, "upper WSi2": 12.0}, "program's_estimate_of_the_k_sum's_error_in_the_conductance_percent": 0.7}, "PBEsol+SOC": {"specific_resistance_fOhm_m2": 8.63, "conductance_per_fOhm_m2": 0.07644, "perfect_crystal's_ballistic_conductance_per_fOhm_m2": {"lower TiSi2": 0.555, "upper WSi2": 0.141}, "percent_of_channels_reflected": {"lower TiSi2": 86.2, "upper WSi2": 45.7}, "percent_that_must_reflect_for_want_of_a_channel_at_the_same_wavevector_of_this_cell": {"lower TiSi2": 79.0, "upper WSi2": 17.0}, "program's_estimate_of_the_k_sum's_error_in_the_conductance_percent": 0.8}}, "range_across_methods_as_percent_of_their_mean": 6.6, "what_it_adds_to_a_via_of_10_by_10_nm_in_r²SCAN_ohm": 88.0, "specific_resistance_if_the_join_scattered_every_electron_at_random_from_r²SCAN's_leads_fOhm_m2": 4.69}, "adhesion": {"lower TiSi2 | upper WSi2": {"work_of_adhesion_J_m2": {"r²SCAN": 4.29, "PBEsol": 4.57, "RPBE": 3.77}, "work_functions_of_the_parted_faces_in_r²SCAN_eV": {"lower half": 3.72, "upper half": 4.28}}}, "with_copper_for_comparison": {"Cu(111) | C54 TiSi2(001)": {"specific_resistance_fOhm_m2": {"r²SCAN": 1.87, "PBEsol": 1.87, "LAK": 1.88}, "work_of_adhesion_J_m2": {"r²SCAN": 2.52, "PBEsol": 2.77, "RPBE": 1.93}}, "Cu(111) | WSi2(110)": {"specific_resistance_fOhm_m2": {"r²SCAN": 11.6, "PBEsol": 10.9, "LAK": 11.8, "PBEsol+SOC": 11.1}, "work_of_adhesion_J_m2": {"r²SCAN": 3.0, "PBEsol": 3.28, "RPBE": 2.36}}}, "bonds_and_charges_in_r²SCAN": {"lower TiSi2 | upper WSi2": {"spacing_of_the_two_first_layers_A": 2.17, "their_ranges_of_heights_A": [0.05, 0.0], "pairs_of_the_two_materials": {"Si-Si": {"shortest_A": 2.53, "within_2.66_A": {"per_nm2": 10.7, "mean_A": 2.53}}, "Si-W": {"shortest_A": 2.58, "within_3.07_A": {"per_nm2": 10.7, "mean_A": 2.58}}, "Ti-Si": {"shortest_A": 2.54, "within_3.07_A": {"per_nm2": 10.7, "mean_A": 2.54}}, "Ti-W": {"shortest_A": 3.15, "within_3.48_A": {"per_nm2": 10.7, "mean_A": 3.15}}}, "atoms_at_the_interface": {"lower TiSi2": {"Si": {"atoms": 2, "mean_bader_charge_e": -0.48}, "Ti": {"atoms": 1, "mean_bader_charge_e": 1.24}}, "upper WSi2": {"W": {"atoms": 1, "mean_bader_charge_e": 0.14}, "Si": {"atoms": 2, "mean_bader_charge_e": -0.23}}}}, "the leads' deeper relaxed planes": {"lower TiSi2": {"Si": {"atoms": 4, "mean_bader_charge_e": -0.6}, "Ti": {"atoms": 2, "mean_bader_charge_e": 1.24}}, "upper WSi2": {"W": {"atoms": 2, "mean_bader_charge_e": 0.17}, "Si": {"atoms": 4, "mean_bader_charge_e": -0.09}}}, "net_bader_charge_e_per_nm2": {"lower TiSi2": 1.8, "upper WSi2": -1.8}}, "notes": ["In r²SCAN, PBEsol, LAK and PBEsol+SOC: a crystal has few channels. "], "structure": {"about": "The relaxed slab. Its first 6 atoms and its next 6 are perfect crystal, which the lower and the upper lead continue.", "cell_A": [[4.636, 0.0, 0.0], [2.2937, 4.0289, 0.0], [0.0, 0.0, 34.0]], "atoms_A": [["Si", 2.34, 1.36, 8.644], ["Si", 4.59, 2.668, 8.644], ["Ti", 0.0, 0.0, 8.644], ["Si", 3.443, 0.654, 6.5], ["Si", 3.487, 3.375, 6.5], ["Ti", 1.147, 2.014, 6.5], ["W", 1.147, 2.014, 24.053], ["Si", 3.474, 3.368, 24.053], ["Si", 3.455, 0.661, 24.053], ["W", 2.318, 0.0, 26.305], ["Si", 4.645, 1.353, 26.305], ["Si", 2.284, 2.676, 26.305], ["Si", 4.69, 2.653, 15.149], ["Si", 2.24, 1.377, 15.149], ["Ti", 0.0, 0.0, 15.194], ["Si", 5.781, 3.316, 12.983], ["Si", 1.148, 0.713, 12.983], ["Ti", 3.465, 2.014, 12.993], ["Si", 2.259, 2.681, 10.821], ["Si", 4.671, 1.347, 10.821], ["Ti", 2.318, 0.0, 10.817], ["W", 2.319, 0.001, 17.329], ["Si", 4.589, 1.378, 17.332], ["Si", 2.342, 2.652, 17.332], ["W", 1.147, 2.015, 19.549], ["Si", 3.467, 3.367, 19.554], ["Si", 3.462, 0.663, 19.554], ["W", 2.318, 0.0, 21.802], ["Si", 4.646, 1.355, 21.811], ["Si", 2.284, 2.675, 21.811]]}, "run_times": ["r²SCAN relaxation of a bulk crystal, in our DFT code, 2 runs (3 to 6 atoms): 17 to 24 s each on 16 vCPUs (AMD EPYC).", "r²SCAN relaxation of the bulk crystals on their common plane lattice, in our DFT code (3 atoms): 68 s on 16 vCPUs (Intel Xeon 6975P-C).", "search for the stack's forms with the learned potentials PET-MAD-XS and PET-MAD, 2 runs (30 atoms): 220 to 228 s each on 16 vCPUs (AMD EPYC).", "r²SCAN relaxation of the stack, in our DFT code, 5 runs (30 atoms): 44 to 108 s each on 16 vCPUs (Intel Xeon).", "r²SCAN single point, in our DFT code, 3 runs (15 to 30 atoms): 100 to 259 s each on 16 vCPUs (Intel Xeon).", "r²SCAN relaxation of one of the parted halves, in our DFT code, 2 runs (15 atoms): 21 to 30 s each on 16 vCPUs (AMD EPYC, Intel Xeon).", "PBEsol relaxation of a bulk crystal, in our DFT code, 2 runs (3 to 6 atoms): 21 to 32 s each on 16 vCPUs (AMD EPYC).", "PBEsol single point, in our DFT code, 3 runs (15 to 30 atoms): 49 to 97 s each on 16 vCPUs (AMD EPYC, Intel Xeon).", "RPBE relaxation of a bulk crystal, in our DFT code, 2 runs (3 to 6 atoms): 21 to 37 s each on 16 vCPUs (AMD EPYC).", "RPBE single point, in our DFT code, 3 runs (15 to 30 atoms): 39 to 103 s each on 16 vCPUs (AMD EPYC, Intel Xeon).", "r²SCAN transmission in our DFT code, 2 runs (60 atoms): 615 to 3,644 s each on 16 vCPUs (Intel Xeon).", "PBEsol transmission in our DFT code, 2 runs (60 atoms): 370 to 1,594 s each on 16 vCPUs (AMD EPYC, Intel Xeon).", "LAK transmission in our DFT code, 2 runs (60 atoms): 306 to 1,198 s each on 16 vCPUs (AMD EPYC).", "PBEsol+SOC transmission in our DFT code, 2 runs (60 atoms): 663 to 2,545 s each on 32 vCPUs (AMD EPYC, Intel Xeon)."]}